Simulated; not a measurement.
{"formula": "Hg3AsS4Br", "space_group": "P6_3mc", "property": "relaxed structure and ground state", "method": {"name": "LAK", "program": "VASP 6.6.1", "in_general": "The crystal is relaxed with density functional theory in VASP, a plane-wave PAW code, using LAK, a meta-GGA functional, with spin. DFT starts from a learned potential's guess (PET-MAD or PET-OMat) where that lies near the starting structure, and from the starting structure too where the guess goes far. A few collinear magnetic orders are tried wherever a moment survives, and the relaxation keeps the starting symmetry unless such an order lowers it. All this is at 0 K, for perfectly ordered crystals, without zero-point energy, spin–orbit coupling, a Hubbard U or long-range dispersion forces. VASP gives the energies, forces and stresses, and our own optimiser moves the atoms and the cell, with the stress corrected for the finite cutoff."}, "values": {"volume_Å3_per_atom": 27.36, "density_g_per_cm3": 5.97, "formation_energy_eV_per_atom": -0.176, "band_gap_eV": 1.74, "least_direct_gap_eV": 1.95, "magnetic_order": "none"}, "structure": {"cell": {"a": 7.651, "c": 9.714}, "sites": [["Hg", "6c", 0.4956, 0.5044, 0], ["As", "2a", 0, 0, 0.0122], ["S", "2b", "1/3", "2/3", 0.1322], ["S", "6c", 0.1478, 0.8522, 0.389], ["Br", "2b", "1/3", "2/3", 0.7191]], "relaxed_in": "LAK", "starting_structure": "a measured one from the Crystallography Open Database", "before_relaxation": {"space_group": "P6_3mc", "cell": {"a": 7.43, "c": 9.364}, "sites": [["Hg", "6c", 0.4954, 0.5046, 0], ["As", "2a", 0, 0, 0.018], ["S", "2b", "1/3", "2/3", 0.137], ["S", "6c", 0.1488, 0.8512, 0.3852], ["Br", "2b", "1/3", "2/3", 0.7216]]}}, "measured": ["Measured at an unlisted temperature: a = 7.430 Å and c = 9.364 Å (Inorganic Chemistry, 2000; COD 4321634). The relaxed volume is 10.0% larger. In the measured cell, the relaxed fractional coordinates put every atom within 0.06 Å of its measured place."], "notes_on_the_results": {"notes": ["Relaxed Hg₃AsS₄Br: space group P6_3mc, 18 atoms in the primitive cell, 27.36 Å³ per atom, 5.97 g/cm³", "Neighbours: Hg has 3 S (1 at 2.50 and 2 at 2.60 Å) and 2 Br at 3.11 and 3.47 Å. As has 3 S at 2.29 Å [AsS₃ trigonal pyramid]. S1 has 3 Hg at 2.50 Å. S2 has 1 As at 2.29 Å and 2 Hg at 2.60 Å. Br has 6 Hg (3 at 3.11 and 3 at 3.47 Å). The shortest Hg–Hg distance is 3.72 Å and Hg–As 3.83 Å.", "Formation energy: −0.176 eV per atom, from fcc Hg (space group Fm-3m, not its usual form), grey As (space group R-3m), orthorhombic S₈ (space group Fddd) and solid Br₂ (space group Cmce).", "Magnetism: no moments survive from a start with parallel spins.", "Band gap (LAK): 1.74 eV, indirect, from M to Γ. The least direct gap is 1.95 eV, at Γ."]}, "run_times": {"this_calculation": ["The learned potential PET-MAD, first guess at the structure, which DFT may not use (18 atoms): 10 s on 4 vCPUs (AMD EPYC).", "VASP, LAK single point (18 atoms, 18 k-points, spin-polarised, light settings): 9.2 min on 4 vCPUs (AMD EPYC).", "The learned potential PET-OMat, finite-difference Hessian to precondition DFT's relaxation, 2 runs (18 atoms): 10 to 13 s each on 4 vCPUs (AMD EPYC).", "VASP, LAK relaxation, 2 runs (18 atoms): 7.0 min (18 k-points, 4 steps) and 7.2 min (48 k-points, 3 steps) on 16 vCPUs (AMD EPYC).", "VASP, LAK single point with band energies (18 atoms, 3×3×3 k-mesh, bands at 51 k-points): 7.2 min on 16 vCPUs (Intel Xeon).", "Together these used 6.4 vCPU-hours."]}}